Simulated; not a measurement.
{"formula": "TiVN2", "space_group": "P4/mmm", "property": "electric field gradients and quadrupole couplings", "method": {"name": "r²SCAN", "program": "dft", "known_error": "In our tests on 74 crystals, none a known magnet or with a U, 83 quadrupole couplings lay typically 10% from the measured ones, but small ones can be far off, and in four salts with nearly degenerate d orbitals Fe's Mössbauer splittings were mostly 1.6 to 3 times too large."}, "notes": ["The gradients are for atoms at rest. Vzz is the tensor's principal value of largest size. A coupling is the size of eQVzz/h, for the isotope's tabulated quadrupole moment Q (Stone, IAEA, INDC(NDS)-0833, 2021). A site's number counts its element's sites in the structure's order.", "The gradients are those of the magnetic state, whose order, uneven filling of the orbitals or slight distortion can give a site a gradient or an asymmetry that the structure's symmetry forbids. Where it makes a site's atoms differ, the largest is given. An NQR line leaves out the hyperfine field of that order, which would split it.", "The remaining notes are on the crystal's structure and ground state.", "r²SCAN can give a metal moments that are too large, or that the real one lacks, and can choose the wrong order."], "caution": "Some of these results are doubtful; see the notes after them.", "values": {"sites": {"Ti": {"Vzz_1e21_V_per_m2": 0.56, "asymmetry": 0.44, "isotope": "49Ti", "quadrupole_coupling_size_MHz": 3.33, "highest_NQR_line_MHz": 0.699}, "V": {"Vzz_1e21_V_per_m2": 0.67, "asymmetry": 0.99, "isotope": "51V", "quadrupole_coupling_size_MHz": 0.843, "highest_NQR_line_MHz": 0.162}, "N1": {"Vzz_1e21_V_per_m2": -1.31, "asymmetry": 0.03, "isotope": "14N", "quadrupole_coupling_size_MHz": 0.646, "highest_NQR_line_MHz": 0.49}, "N2": {"Vzz_1e21_V_per_m2": 1.02, "asymmetry": 0.29, "isotope": "14N", "quadrupole_coupling_size_MHz": 0.503, "highest_NQR_line_MHz": 0.414}}}, "structure": {"cell": {"a": 2.975, "c": 4.195}, "sites": [["Ti", "1a", 0, 0, 0], ["V", "1d", 0.5, 0.5, 0.5], ["N", "1b", 0, 0, 0.5], ["N", "1c", 0.5, 0.5, 0]], "relaxed_in": "r²SCAN", "starting_structure": "an ordered model of a disordered alloy, made by putting other elements into a structure from the Materials Project or the Crystallography Open Database and relaxing it with the learned potential PET-OMat"}, "ground_state": {"method": "r²SCAN", "program": "dft", "energy_above_hull_meV_per_atom": 25, "magnetic_order": "antiferromagnetic"}, "notes_on_the_results": {"notes": ["By Löwdin's projections, V's d orbitals hold 3.66 electrons, and dxy + dx²−y² − (dxz + dyz)/2 − dz² is +0.05, with z along the axis of Vzz. These counts move charge from anions to cations, so they compare only between sites with like neighbours, and to about 0.03 electron. A positive imbalance makes Vzz more positive, but uneven p orbitals, which aren't counted, often outweigh it.", "At Ti, N1 and N2, a coarser mesh of k-points may change the gradient by up to a quarter, or by 0.04 × 10²¹ V/m² where it is small.", "Where the asymmetry is near 1, Vzz's sign and axis say little.", "The remaining notes are on the crystal's structure and ground state.", "In its magnetic order, a distortion strains the crystal by up to 0.3%, which is averaged out in the structure that is given."]}, "run_times": {"this_property": ["r²SCAN single point with electric field gradients, 2 runs (8 atoms, spin-polarised): 21 s (2,662 k-points) and 35 s (5,632 k-points) on 16 vCPUs (AMD EPYC).", "r²SCAN single point (8 atoms, 1,152 k-points, spin-polarised): 12 s on 16 vCPUs (AMD EPYC).", "Together these used 18 vCPU-minutes."]}}